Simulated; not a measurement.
{"material": "GaSe-type Ga₂SSe (S–Ga–Ga–Se from the bottom) on GaS, antiparallel", "series": ["One layer on GaS, antiparallel, on a common lattice: the upper layer changes", "GaSe-type Ga₂SSe (S–Ga–Ga–Se from the bottom) on one layer, antiparallel, on a common lattice: the lower layer changes"], "method": "Plane-wave PAW DFT in VASP, with static nuclei and a dipole correction, for a free-standing stack. It's relaxed in r²SCAN+rVV10 at 480 eV and 12×12 k-points, and again in each of rev-vdW-DF2, optB86b-vdW and LDA, on that method's own lattice. The layers are strained to one lattice, at which their tensions cancel, so there is no moiré. HSE06-D3(BJ) gives single points on the r²SCAN+rVV10 structures, at 350 eV and 9×9 k-points. Levels are generalised Kohn–Sham ones, on the mesh and the lines of symmetry, or for HSE06 on its mesh and at the main method's edges and valleys. Spin–orbit coupling is left out unless it's named, and starts with spin were tried in r²SCAN+rVV10. Each layer's type of structure is assumed, and it may never have been made in that form. The whole upper layer is shifted along the cell's long diagonal, and at each shift only its mean place in the plane is held. Each stacking keeps its symmetry, which in the hollows is threefold. Barriers and stresses are read from a Fourier series through those energies and slopes. Real bilayers switch by moving their walls, so the barrier gives no coercive field. The FFT grids are set by hand, so that compared runs share them, and VASP warns wherever one is under its accurate size.", "definitions": "In the eclipsed stacking the facing anions lie over each other, and the hollow ones are a third and two thirds of the cell's long diagonal from it. A stacking's letters are its planes' sites from the bottom, with capitals for the anions and a space between layers. Two layers are parallel if the sites run the same way from the first plane of each to its second. The binding energy is against the layers alone on the same lattice, per area of one interface, and a spacing is between the facing planes of atoms. The potential's step is the electrostatic potential in the vacuum above less that below, and so is positive where the dipole points up. An electron's vacuum level is that much higher below than above. The polarisation is the dipole per area, which is ε₀ times the step. The moved electrons are those that cross the middle of a gap as the layers are put together.", "known_errors": ["Against measurements, r²SCAN+rVV10's mean absolute error, as a share of their mean, is 16% for the steps of BN's and four dichalcogenides' parallel stacks of 2 to 6 layers (chiefly Wang et al., arXiv:2108.07659, and Cao et al., arXiv:2407.20303; 14 values, mostly too low; 18% in changes between like cases, with 13 of 16 the right way; mark met); 2.8% for a BN bilayer's steps up to 1.7 GPa (arXiv:2609.30491; 5 values, mostly too high; 13% in changes between like cases, with 10 of 10 the right way; mark met); 6% for the splittings at K between the layers of WSe₂ (2 values; 36% in changes between like cases, with 1 of 1 the right way; mark met); 7% for bilayers' shear modes (10 values, mostly too low; 29% in changes between like cases, with 4 of 4 the right way; mark met); 6% for their breathing modes (7 values, mostly too low; 48% in changes between like cases, with 5 of 5 the right way; mark met); 51% for a shear wall's width in WS₂ (Weston et al., arXiv:1911.12664, who don't define it; 1 value, too high; mark missed); 0.3% for hexagonal layers' lattice constants, against their bulk crystals' (11 values, mostly too high; 2.2% in changes between like cases, with 53 of 53 the right way; mark met); 1.6% for the distances between layers' middles, against their bulk crystals' (13 values, mostly too high; 3.4% in changes between like cases, with 67 of 67 the right way; mark met). The marks are our own, and were set beforehand.", "Barriers and binding energies weren't checked against measurements. In an early sample of these bilayers, the bridge's energy differs from the RPA's by 6% (40 cases, and 30% at worst) in r²SCAN+rVV10, and by 77% (40 cases, mostly above, and 124% at worst) in HSE06-D3(BJ). Neither the RPA nor HSE06-D3(BJ) has its own spacings, on which that energy depends steeply.", "The LDA has no long-range dispersion. Its binding energies in an early sample of bilayers differ from r²SCAN+rVV10's by 34% (144 cases, mostly below, and 50% at worst).", "In an early sample, Quantum ESPRESSO differs from VASP by 7% (47 cases, mostly below, and at worst −9.9 against +1.9 mV) in the step, and 11% (56 cases, mostly below, and 18% at worst) in the bridge's energy. Each such percentage is the sum of the differences' sizes over the sum of the values'. A later case can differ by more than the sample's worst.", "A Janus layer's own step differs between the codes through Quantum ESPRESSO's potentials, which were made for PBE. In one MoSSe layer its step is 11% under VASP's with PseudoDojo's and 5% over with SG15's, while harder potentials move VASP's by under 2%.", "Band edges and gaps weren't checked against measurements. These methods' gaps, HSE06's included, are usually under a free layer's quasiparticle gap."], "layers_from_the_bottom": [{"layer": "GaS", "structure": "of GaSe's type", "r²SCAN+rVV10": {"own_lattice_constant_A": 3.576, "strain_percent": 1.18, "size_of_its_own_step_V": 0.0}}, {"layer": "GaSe-type Ga₂SSe (S–Ga–Ga–Se from the bottom)", "structure": "of GaSe's type", "r²SCAN+rVV10": {"own_lattice_constant_A": 3.664, "strain_percent": -1.25, "size_of_its_own_step_V": 0.214}}], "symmetry": "The two hollow stackings aren't related by symmetry, so they can differ in energy, and their dipoles needn't be opposite.", "lattice_constant_A": {"r²SCAN+rVV10": 3.618, "rev-vdW-DF2": 3.645, "optB86b-vdW": 3.636, "LDA": 3.574}, "binding_energy_in_the_lower_hollow_meV_per_A2": {"r²SCAN+rVV10": 15.2, "LDA": 8.49}, "stackings": {"first hollow": {"sites": "AbbA BaaB", "spacing_A": {"r²SCAN+rVV10": 3.2, "rev-vdW-DF2": 3.148, "optB86b-vdW": 3.145, "LDA": 3.038}, "potential's_step_mV": {"r²SCAN+rVV10": 214.1, "rev-vdW-DF2": 250.2, "optB86b-vdW": 251.3, "LDA": 209.7, "HSE06-D3(BJ)": 211.2}, "upward_force_left_on_the_upper_layer_eV_per_A_per_cell": {"HSE06-D3(BJ)": -0.063}, "electrons_moved_up_1e12_per_cm2": {"r²SCAN+rVV10": [-0.01]}, "shear_mode_of_rigid_layers_per_cm": {"r²SCAN+rVV10": 15.2, "rev-vdW-DF2": 14.7, "optB86b-vdW": 14.9, "LDA": 15.6}, "breathing_mode_of_rigid_layers_per_cm": {"r²SCAN+rVV10": 29.4, "rev-vdW-DF2": 29.6, "optB86b-vdW": 29.8, "LDA": 29.9}, "gap_eV": {"r²SCAN+rVV10": 2.307, "rev-vdW-DF2": 1.86, "rev-vdW-DF2 with spin–orbit coupling": 1.841, "optB86b-vdW": 1.948, "LDA": 1.899, "HSE06": 2.773}, "valence_and_conduction_edges_against_the_vacuum_above_eV": {"r²SCAN+rVV10": [-5.928, -3.62], "rev-vdW-DF2": [-5.854, -3.994], "rev-vdW-DF2 with spin–orbit coupling": [-5.832, -3.99], "optB86b-vdW": [-5.825, -3.878], "LDA": [-5.819, -3.92], "HSE06": [-6.23, -3.457]}, "their_places": {"r²SCAN+rVV10": ["0.14 of the way from Γ to K, with 52% and 48% on the layers from the bottom", "M, with 57% and 43% on the layers from the bottom"], "rev-vdW-DF2 with spin–orbit coupling": ["0.14 of the way from Γ to K, with 49% and 51% on the layers from the bottom", "Γ, with 70% and 30% on the layers from the bottom"], "HSE06": ["0.14 of the way from Γ to K, with 51% and 49% on the layers from the bottom", "M, with 61% and 39% on the layers from the bottom"]}}, "second hollow": {"sites": "AbbA CbbC", "energy_over_the_first_hollow_meV_per_cell": {"r²SCAN+rVV10": 2.48, "optB86b-vdW": -1.96, "LDA": 0.92, "HSE06-D3(BJ)": -2.05}, "spacing_A": {"r²SCAN+rVV10": 3.164, "rev-vdW-DF2": 3.081, "optB86b-vdW": 3.087, "LDA": 2.965}, "potential's_step_mV": {"r²SCAN+rVV10": 214.9, "rev-vdW-DF2": 248.5, "optB86b-vdW": 249.2, "LDA": 209.5, "HSE06-D3(BJ)": 212.3}, "upward_force_left_on_the_upper_layer_eV_per_A_per_cell": {"HSE06-D3(BJ)": -0.063}, "electrons_moved_up_1e12_per_cm2": {"r²SCAN+rVV10": [0.01]}, "shear_mode_of_rigid_layers_per_cm": {"r²SCAN+rVV10": 15.5, "rev-vdW-DF2": 16.3, "optB86b-vdW": 16.3, "LDA": 17.0}, "breathing_mode_of_rigid_layers_per_cm": {"r²SCAN+rVV10": 27.3, "rev-vdW-DF2": 27.6, "optB86b-vdW": 27.7, "LDA": 26.6}, "gap_eV": {"r²SCAN+rVV10": 2.296, "rev-vdW-DF2": 1.817, "rev-vdW-DF2 with spin–orbit coupling": 1.798, "optB86b-vdW": 1.908, "LDA": 1.844, "HSE06": 2.784}, "valence_and_conduction_edges_against_the_vacuum_above_eV": {"r²SCAN+rVV10": [-5.908, -3.613], "rev-vdW-DF2": [-5.825, -4.008], "rev-vdW-DF2 with spin–orbit coupling": [-5.803, -4.005], "optB86b-vdW": [-5.8, -3.892], "LDA": [-5.779, -3.936], "HSE06": [-6.211, -3.428]}, "their_places": {"r²SCAN+rVV10": ["0.14 of the way from Γ to K, with 52% and 48% on the layers from the bottom", "M, with 64% and 36% on the layers from the bottom"], "rev-vdW-DF2 with spin–orbit coupling": ["0.14 of the way from Γ to K, with 49% and 51% on the layers from the bottom", "Γ, with 69% and 31% on the layers from the bottom"], "HSE06": ["0.14 of the way from Γ to K, with 51% and 49% on the layers from the bottom", "M, with 74% and 26% on the layers from the bottom"]}}, "bridge": {"sites": "midway between the hollows", "energy_over_the_first_hollow_meV_per_cell": {"r²SCAN+rVV10": 14.93, "LDA": 14.1, "HSE06-D3(BJ)": 18.17}, "spacing_A": {"r²SCAN+rVV10": 3.301, "LDA": 3.141}, "potential's_step_mV": {"r²SCAN+rVV10": 215.4, "LDA": 210.7, "HSE06-D3(BJ)": 212.1}, "upward_force_left_on_the_upper_layer_eV_per_A_per_cell": {"HSE06-D3(BJ)": -0.064}}, "eclipsed": {"sites": "AbbA AccA", "energy_over_the_first_hollow_meV_per_cell": {"r²SCAN+rVV10": 66.24, "optB86b-vdW": 66.5, "LDA": 53.63, "HSE06-D3(BJ)": 91.42}, "spacing_A": {"r²SCAN+rVV10": 3.824, "rev-vdW-DF2": 3.741, "optB86b-vdW": 3.73, "LDA": 3.715}, "potential's_step_mV": {"r²SCAN+rVV10": 215.0, "rev-vdW-DF2": 249.4, "optB86b-vdW": 250.6, "LDA": 210.7, "HSE06-D3(BJ)": 211.5}, "upward_force_left_on_the_upper_layer_eV_per_A_per_cell": {"HSE06-D3(BJ)": -0.06}}}, "sliding_between_the_hollows": {"change_in_the_step_from_the_first_to_the_second_mV": {"r²SCAN+rVV10": 0.7, "rev-vdW-DF2": -1.7, "optB86b-vdW": -2.1, "LDA": -0.3, "HSE06-D3(BJ)": 1.1}, "half_the_change_in_polarisation_pC_per_m": {"r²SCAN+rVV10": 0.003, "rev-vdW-DF2": 0.008, "optB86b-vdW": 0.009, "LDA": 0.001, "HSE06-D3(BJ)": 0.005}, "methods_agree_on_that_change's_sign": "no", "methods_agree_on_the_lower_hollow": "no", "barrier_from_the_lower_hollow_meV_per_cell": {"r²SCAN+rVV10": 15.02, "LDA": 14.21}, "barrier_from_the_lower_hollow_meV_per_A2": {"r²SCAN+rVV10": 1.325, "LDA": 1.284}, "barrier_from_the_higher_hollow_meV_per_cell": {"r²SCAN+rVV10": 12.54, "LDA": 13.28}, "largest_shear_stress_out_of_the_lower_hollow_MPa": {"r²SCAN+rVV10": 294.0, "optB86b-vdW": 321.0, "LDA": 294.0}}, "r²SCAN+rVV10_along_the_long_diagonal": {"shift_from_the_eclipsed_stacking_A": [0.0, 1.045, 2.089, 2.611, 3.134, 3.656, 4.178, 5.223], "energy_meV_per_cell": [66.24, 41.55, 0.0, 7.9, 14.93, 10.13, 2.48, 42.71], "spacing_A": [3.824, 3.546, 3.2, 3.255, 3.301, 3.241, 3.164, 3.548], "potential's_step_mV": [215.0, 214.6, 214.1, 214.1, 215.4, 214.5, 214.9, 214.6]}, "r²SCAN+rVV10_structure_in_the_first_hollow": {"cell_A": [[3.1336, -1.8092, 0.0], [3.1336, 1.8092, 0.0], [0.0, 0.0, 27.0]], "fractional_positions": {"S": "0.0000 0.0000 0.2692; 0.0000 0.0000 0.4378; 0.3333 0.3333 0.5563", "Ga": "0.3333 0.3333 0.3084; 0.3333 0.3333 0.3987; 0.0000 0.0000 0.5954; 0.0000 0.0000 0.6855", "Se": "0.3333 0.3333 0.7308"}}, "run_times": ["r²SCAN+rVV10 relaxation in VASP, 8 runs (4 atoms): 162 to 828 s each on 8 vCPUs (AMD EPYC, Intel Xeon).", "r²SCAN+rVV10 relaxation in VASP, 7 runs (4 to 8 atoms): 309 to 935 s each on 16 vCPUs (AMD EPYC, Intel Xeon).", "r²SCAN+rVV10 relaxation in VASP, 6 runs (8 atoms): 603 to 1,072 s each on 32 vCPUs (AMD EPYC).", "r²SCAN+rVV10 single point and bands in VASP, 2 runs (8 atoms): 436 to 885 s each on 32 vCPUs (AMD EPYC, Intel Xeon).", "r²SCAN+rVV10 single points in VASP, 2 runs (8 atoms): 1,162 to 1,584 s each on 16 vCPUs (AMD EPYC, Intel Xeon).", "rev-vdW-DF2 relaxation in VASP, 13 runs (4 to 8 atoms): 61 to 705 s each on 8 vCPUs (AMD EPYC, Intel Xeon).", "rev-vdW-DF2 relaxation in VASP, 5 runs (8 atoms): 469 to 953 s each on 16 vCPUs (AMD EPYC, Intel Xeon).", "rev-vdW-DF2 single point and bands in VASP, 2 runs (8 atoms): 284 to 333 s each on 16 vCPUs (AMD EPYC).", "rev-vdW-DF2 single point and bands with spin–orbit coupling in VASP, 2 runs (8 atoms): 958 to 1,190 s each on 32 vCPUs (AMD EPYC, Intel Xeon).", "rev-vdW-DF2 single points in VASP, 2 runs (8 atoms): 529 to 672 s each on 8 vCPUs (Intel Xeon).", "optB86b-vdW relaxation in VASP, 13 runs (4 to 8 atoms): 55 to 701 s each on 8 vCPUs (AMD EPYC, Intel Xeon).", "optB86b-vdW relaxation in VASP, 5 runs (8 atoms): 381 to 698 s each on 16 vCPUs (AMD EPYC).", "optB86b-vdW single point and bands in VASP, 2 runs (8 atoms): 180 to 193 s each on 16 vCPUs (AMD EPYC).", "optB86b-vdW single points in VASP, 2 runs (8 atoms): 728 to 847 s each on 8 vCPUs (AMD EPYC).", "LDA relaxation in VASP, 13 runs (4 to 8 atoms): 36 to 353 s each on 8 vCPUs (AMD EPYC, Intel Xeon).", "LDA relaxation in VASP, 5 runs (8 atoms): 228 to 495 s each on 16 vCPUs (AMD EPYC).", "LDA single point and bands in VASP, 2 runs (8 atoms): 223 to 260 s each on 16 vCPUs (AMD EPYC).", "LDA single points in VASP, 2 runs (8 atoms): 555 to 611 s each on 8 vCPUs (AMD EPYC, Intel Xeon).", "HSE06-D3(BJ) single point in VASP, 4 runs (8 atoms): 1,132 to 4,842 s each on 32 vCPUs (AMD EPYC).", "r²SCAN+rVV10 single points with spin in VASP, 2 runs (8 atoms): 759 to 1,293 s each on 16 vCPUs (AMD EPYC, Intel Xeon).", "r²SCAN+rVV10 single points of the layers, together and alone, in VASP, 2 runs (8 atoms): 273 to 444 s each on 16 vCPUs (AMD EPYC, Intel Xeon)."]}